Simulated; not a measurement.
{"formula": "Ca2IrGe2", "space_group": "P4/mbm", "property": "relaxed structure and formation energy", "method": {"name": "r²SCAN", "program": "dft", "known_error": "On alloys and other crystals with few anions or none in our tests, it missed measured formation enthalpies by 0.05 eV per atom and volumes by 1.5% on average. Its competing phases and elements may have used any of our builds. Put on one zero, their energies agreed within 0.13 meV per atom in nine of ten, but about one magnetic run in fifty ended in another state."}, "notes": ["A learned potential took the relaxation's first steps, and DFT finished it. No distortion of lower symmetry was looked for, except any that an order of spins or orbitals brings, so the crystal may be unstable against one.", "The values with spin–orbit coupling rest on a further run, with no atom moved. All the others leave it out.", "The hull is built from a list of measured and predicted phases of these elements, in the same method. Most of those were relaxed by a learned potential and then loosely by DFT, which in a few left the potential's cell as it was.", "In our tests the cohesive energies of 22 transition metals missed by 0.4 eV per atom on average, and a compound carries its elements' errors in proportion.", "The states at the Fermi level are averaged over about 0.1 eV.", "The formation energy is relative to fcc Ca, fcc Ir and diamond Ge."], "structure": {"cell": {"a": 6.649, "c": 4.587}, "sites": [["Ca", "4g", 0.1773, 0.6773, 0], ["Ir", "2b", 0, 0, 0.5], ["Ge", "4h", 0.3645, 0.8645, 0.5]], "relaxed_in": "r²SCAN", "before_relaxation": {"source": "a calculated one from the Alexandria database", "space_group": "P4/mbm", "cell": {"a": 6.698, "c": 4.616}, "sites": [["Ca", "4g", 0.1769, 0.6769, 0], ["Ir", "2b", 0, 0, 0.5], ["Ge", "4h", 0.3638, 0.8638, 0.5]]}}, "values": {"formation_energy_eV_per_atom": -0.701, "energy_above_hull_meV_per_atom": 55, "cohesive_energy_eV_per_atom": 4.51, "band_gap_eV": 0.0, "states_at_fermi_level_per_eV_per_atom": 0.31, "unenhanced_sommerfeld_coefficient_mJ_per_K2_per_mol_of_atoms": 0.74, "density_g_per_cm3": 6.84, "volume_Å3_per_atom": 20.28, "magnetic_order": "none", "formation_energy_with_spin_orbit_eV_per_atom": -0.696, "band_gap_with_spin_orbit_eV": 0.0, "states_at_fermi_level_with_spin_orbit_per_eV_per_atom": 0.32, "dimensions_of_bonding": 3, "is_polar": false, "nearest_neighbours_Å": {"Ge–Ge": 2.55, "Ir–Ge": 2.59, "Ca–Ge": 2.89}, "neighbours": {"Ca": "6 Ge (2 at 2.89 and 4 at 3.11 Å), 5 Ca (1 at 3.33 and 4 at 3.46 Å) and 4 Ir at 3.35 Å", "Ir": "4 Ge at 2.59 Å and 8 Ca at 3.35 Å", "Ge": "1 Ge at 2.55 Å, 2 Ir at 2.59 Å and 6 Ca (2 at 2.89 and 4 at 3.11 Å)"}, "lowest_mixture_of_other_formulas": [{"formula": "CaGe", "space_group": "Cmcm", "share_of_atoms": 0.4, "formation_energy_eV_per_atom": -0.757, "structure_is_from": "the Materials Project"}, {"formula": "Ca3Ir4Ge4", "space_group": "I-43m", "share_of_atoms": 0.367, "formation_energy_eV_per_atom": -0.747, "structure_is_from": "the Materials Project"}, {"formula": "Ca3Ir2Ge2", "space_group": "Pbcm", "share_of_atoms": 0.233, "formation_energy_eV_per_atom": -0.767, "structure_is_from": "Alexandria"}], "energy_above_that_mixture_meV_per_atom": 54}, "notes_on_the_results": {"notes": ["The crystal lies 55 meV per atom above another structure of this formula, one from OQMD in space group C2/m. That structure has a formation energy of −0.756 eV per atom and 21.4 Å³ per atom, and is listed with 10 atoms in its primitive cell. On its own mesh of k-points, that structure's gap is zero in r²SCAN.", "No lower state came from starting with parallel or opposed spins."]}, "run_times": {"relaxation_and_ground_state": ["The learned potential PET-MAD, first guess at the structure, which DFT may not use (10 atoms): 12 s on 4 vCPUs (Intel Xeon).", "r²SCAN single point, 8 runs (10 atoms): from 9 s (160 k-points, light settings) to 29 s (160 k-points, spin-polarised, light settings) on 4 vCPUs, summing to 2.2 min.", "r²SCAN single point, 4 runs (20 atoms, spin-polarised, light settings): from 7 s (100 k-points) to 17 s (96 k-points) on 16 vCPUs, summing to 51 s.", "r²SCAN relaxation (10 atoms, 180 k-points, 5 steps): 33 s on 4 vCPUs (Intel Xeon).", "r²SCAN single point with band energies (10 atoms, 216 k-points, bands at 128 k-points): 9 s on 16 vCPUs (AMD EPYC).", "r²SCAN single point with density of states (10 atoms, 108 k-points, 864-point k-mesh for the density of states): 25 s on 4 vCPUs (Intel Xeon).", "r²SCAN+SOC single point with density of states (10 atoms, 108 k-points, 864-point k-mesh for the density of states): 38 s on 16 vCPUs (Intel Xeon).", "Together these used 39 vCPU-minutes."]}}